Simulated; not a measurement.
{"formula": "YZrRhIr", "space_group": "P4mm", "property": "electric field gradients and quadrupole couplings", "method": {"name": "r²SCAN", "program": "dft", "known_error": "These runs use's own PAW data, which differ from the ground state's."}, "notes": ["The gradients are for atoms at rest. Vzz is the tensor's principal value of largest size. A coupling is the size of eQVzz/h, for the isotope's tabulated quadrupole moment Q (Stone, IAEA, INDC(NDS)-0833, 2021).", "Spin–orbit coupling is left out, which can move the gradients at and beside Ir. In our tests it moved some heavy elements' by next to nothing, and Bi's in Bi₂Se₃ by over half."], "caution": "Some of these results are doubtful; see the notes after them.", "values": {"sites": {"Y": {"Vzz_1e21_V_per_m2": -4.68, "asymmetry": 0.0}, "Zr": {"Vzz_1e21_V_per_m2": 0.37, "asymmetry": 0.0, "isotope": "91Zr", "quadrupole_coupling_size_MHz": 1.59, "highest_NQR_line_MHz": 0.476}, "Rh": {"Vzz_1e21_V_per_m2": -1.35, "asymmetry": 0.0}, "Ir": {"Vzz_1e21_V_per_m2": -2.02, "asymmetry": 0.0, "Vzz_axis": "along c (towards a neighbouring Rh)", "isotope": "191Ir", "quadrupole_coupling_size_MHz": 39.8, "highest_NQR_line_MHz": 19.9}}}, "structure": {"cell": {"a": 3.289, "c": 7.012}, "sites": [["Y", "1a", 0, 0, 0], ["Zr", "1a", 0, 0, 0.4982], ["Rh", "1b", 0.5, 0.5, 0.7208], ["Ir", "1b", 0.5, 0.5, 0.2744]], "relaxed_in": "r²SCAN", "starting_structure": "a calculated one from the Alexandria database"}, "ground_state": {"method": "r²SCAN", "program": "dft", "energy_above_hull_meV_per_atom": 47, "magnetic_order": "none"}, "notes_on_the_results": {"notes": ["By Löwdin's projections in the DFT code, Ir's d orbitals hold 8.08 electrons, and dxy + dx²−y² − (dxz + dyz)/2 − dz² is −0.04, with z along the axis of Vzz. These counts move charge from anions to cations, so they compare only between sites with like neighbours, and to about 0.03 electron. A positive imbalance makes Vzz more positive, but uneven p orbitals, which aren't counted, often outweigh it.", "The gradient at Ir is less sure than the known error says.", "At Y, Zr and Rh, a coarser mesh of k-points may change the gradient by up to a quarter, or by 0.04 × 10²¹ V/m² where it is small."]}, "run_times": {"this_property": ["r²SCAN single point with electric field gradients (4 atoms, 12,672 k-points): 2.4 min on 4 vCPUs (Intel Xeon).", "r²SCAN single point with electric field gradients on a coarser k-mesh as a check (4 atoms, 5,184 k-points): 77 s on 4 vCPUs (Intel Xeon).", "r²SCAN single point (4 atoms, 2,700 k-points): 32 s on 4 vCPUs (AMD EPYC).", "Together these used 17 vCPU-minutes."]}}